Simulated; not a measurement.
{"series": "Scattering at Ru(0001), with one point defect in a cell", "what_changes": "the defect", "about": "These values are gathered from the members' own records, and the series may have further members that aren't given here. A pair of members is compared in the methods that have both. The methods disagree on it if two put it in opposite orders, each by more than any stated margin, and it's otherwise too close to tell if one is within that margin. Signs are counted likewise. A percentage is null where the mean size is within the margin. Agreement between methods doesn't show that they're right.", "quantities": [{"quantity": "drift_lost", "methods_and_checks": ["Plane-wave PAW DFT in the DFT code gave the probabilities with which the face reflects each Bloch state at the Fermi level of a half-infinite crystal into each other one. Boltzmann's equation then gave what that costs a current along the face, with the crystal's own band velocities and one mean free path for all states. Nothing is fitted. Structures were relaxed in r²SCAN (with rVV10 under a sheet), in cells about 1 nm wide, but for steps and ordered layers. A learned potential first relaxed any defects and roughness, and annealed or melted any cover that was laid at random, which may have ordered. All methods share those structures. Faces and their endings were chosen by their geometry, and not by their energies. drift_lost is 0 for a face that keeps every electron's velocity along it, and 1 for a diffuse one, and it passes 1 where electrons are turned back. One minus it is the specularity that gives a thick film the same resistivity under Fuchs' boundary condition on this crystal's own Fermi surface. That isn't the one that the free-electron formula would fit, nor the share that keeps its wavevector. The added resistivity times the thickness is for one such face on a film that is much thicker than the mean free path, and doesn't depend on that path. Both are means over the current's directions in the face, unless one is named. A point defect's cross-section is the rise in drift_lost over the flat bare face's, times the area for each defect. The atoms are frozen. Left out are roughness on scales beyond the cell, any conduction by surface states or by a covering layer itself, collisions while an electron lingers at the face, and a thin film's own quantised bands. This method missed its lab check. The main method differed from 14 measured rises in resistivity of thin single-crystal films, of 6 elemental metals, by a factor of 1.8 on average (all too low), with a guessed roughness or cover and the other face diffuse. In the one magnet it was over fourfold too low. It differed from 12 measured effects of covering or roughening a face by a factor of 2.0 on average, and on differences between one metal's covers did hardly better than predicting none. Nearly all of those measurements are from one laboratory. No compound has a firm check. Earlier calculations of scattering at faces missed too. For adsorbates in eight small cells, a cutoff of 570 eV, a thicker slab and a denser self-consistent mesh each moved drift_lost by at most 1.5%, four times the summed k-points by at most 3% (but one bare face's by 7%), and a deeper and finer relaxation by at most 6%. Cells 1.5 times as wide moved it by at most 3% for four rough faces and by +13% for an oxidised one, and raised four lone adsorbates' cross-sections by 0 to 23%. A smearing of 0.2 eV can itself change a face's reflections. Quantum wave packets, in tight-binding models fitted to DFT, were run on wide unrelaxed films 4 to 10 nm thick, with a lifetime of 15 fs. Their rise over the bulk's resistivity was the following multiple of this model's for the same finite film: 1.07 to 1.4 for rough Cu(111) and Cu(100), 1.4 to 1.6 for rough Rh(111), 1.6 to 2.4 for rough Mo(100), 0.8 to 0.9 for flat Cu(111), 1.2 to 1.3 for flat Rh(111), and 1.6 to 1.9 for flat Mo(100). On flat Cu(100) they gave a rise of 2 to 4%, where this model gives under 0.5%."], "members": [{"member": "flat and bare", "r²SCAN": 0.035, "PBEsol": 0.034, "LAK": 0.035}, {"member": "one adsorbed Al in the cell", "note": "It has one in each 101 Å².", "r²SCAN": 0.325, "PBEsol": 0.321, "LAK": 0.327}, {"member": "one adsorbed C in the cell", "note": "It has one in each 101 Å².", "r²SCAN": 0.412, "PBEsol": 0.413, "LAK": 0.41}, {"member": "one adsorbed Cl in the cell", "note": "It has one in each 101 Å².", "r²SCAN": 0.161, "PBEsol": 0.165, "LAK": 0.159}, {"member": "one adsorbed Co in the cell"}, {"member": "one adsorbed F in the cell", "note": "It has one in each 101 Å².", "r²SCAN": 0.151, "PBEsol": 0.15, "LAK": 0.154}, {"member": "one adsorbed H in the cell", "note": "It has one in each 101 Å².", "r²SCAN": 0.117, "PBEsol": 0.105, "LAK": 0.117}, {"member": "one adsorbed N in the cell", "note": "It has one in each 101 Å².", "r²SCAN": 0.443, "PBEsol": 0.444, "LAK": 0.441}, {"member": "one adsorbed O in the cell", "note": "It has one in each 101 Å².", "r²SCAN": 0.43, "PBEsol": 0.429, "LAK": 0.429}, {"member": "one adsorbed Ru in the cell", "note": "It has one in each 101 Å².", "r²SCAN": 0.51, "PBEsol": 0.509, "LAK": 0.516}, {"member": "one adsorbed S in the cell", "note": "It has one in each 101 Å².", "r²SCAN": 0.376, "PBEsol": 0.372, "LAK": 0.379}, {"member": "one adsorbed Si in the cell", "note": "It has one in each 101 Å².", "r²SCAN": 0.368, "PBEsol": 0.37, "LAK": 0.368}, {"member": "one adsorbed Ta in the cell", "note": "It has one in each 101 Å².", "r²SCAN": 0.493, "PBEsol": 0.491, "LAK": 0.496}, {"member": "one adsorbed Ti in the cell", "note": "It has one in each 101 Å².", "r²SCAN": 0.435, "PBEsol": 0.437, "LAK": 0.438}, {"member": "one of its outermost Ru atoms missing from the cell", "note": "It has one in each 101 Å².", "r²SCAN": 0.531, "PBEsol": 0.536, "LAK": 0.528}]}]}